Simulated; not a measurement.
{"formula": "Nb2O5", "space_group": "P-1", "property": "electric field gradients and quadrupole couplings", "method": {"name": "r²SCAN", "program": "dft", "known_error": "In our tests on 74 crystals, 83 quadrupole couplings of various elements lay typically 10% from the measured ones, and within 25% four times in five, though small ones can be far off."}, "notes": ["The gradients are for atoms at rest. Vzz is the tensor's principal value of largest size. A coupling is the size of eQVzz/h, for the isotope's tabulated quadrupole moment Q (Stone, IAEA, INDC(NDS)-0833, 2021). A site's number counts its element's sites in the structure's order.", "The remaining notes are on the crystal's structure and ground state.", "The gap in r²SCAN is typically 20 to 30% too narrow, by our tests."], "caution": "Some of these results are doubtful; see the notes after them.", "structure": {"cell": {"a": 7.657, "b": 11.3, "c": 11.412, "alpha": 88.01, "beta": 80.29, "gamma": 80.28}, "sites": [["Nb", "2i", 0.0787, 0.2078, 0.4395], ["Nb", "2i", 0.1426, 0.3186, 0.1158], ["Nb", "2i", 0.187, 0.4471, 0.8006], ["Nb", "2i", 0.1993, 0.8877, 0.3218], ["Nb", "2i", 0.2515, 0.9962, 0.9971], ["Nb", "2i", 0.2654, 0.4143, 0.5254], ["Nb", "2i", 0.3038, 0.1143, 0.6754], ["Nb", "2i", 0.3061, 0.5551, 0.2177], ["Nb", "2i", 0.3605, 0.672, 0.8936], ["Nb", "2i", 0.404, 0.791, 0.5643], ["O", "1a", 0, 0, 0], ["O", "1d", 0.5, 0, 0], ["O", "2i", 0.043, 0.3603, 0.5194], ["O", "2i", 0.0567, 0.1354, 0.6357], ["O", "2i", 0.0772, 0.5113, 0.1868], ["O", "2i", 0.0994, 0.2665, 0.2891], ["O", "2i", 0.1234, 0.6329, 0.8681], ["O", "2i", 0.1551, 0.0387, 0.3932], ["O", "2i", 0.1699, 0.3814, 0.9553], ["O", "2i", 0.1702, 0.8111, 0.5123], ["O", "2i", 0.1914, 0.1643, 0.0675], ["O", "2i", 0.2072, 0.5307, 0.6388], ["O", "2i", 0.2242, 0.9349, 0.1661], ["O", "2i", 0.2447, 0.3091, 0.7076], ["O", "2i", 0.2544, 0.7065, 0.2705], ["O", "2i", 0.2723, 0.0744, 0.8332], ["O", "2i", 0.2866, 0.4761, 0.3688], ["O", "2i", 0.3072, 0.834, 0.9343], ["O", "2i", 0.3273, 0.2068, 0.485], ["O", "2i", 0.3413, 0.609, 0.0431], ["O", "2i", 0.3676, 0.9644, 0.606], ["O", "2i", 0.3735, 0.3592, 0.1392], ["O", "2i", 0.3776, 0.7359, 0.7132], ["O", "2i", 0.4262, 0.492, 0.8108], ["O", "2i", 0.4458, 0.8583, 0.3605], ["O", "2i", 0.4821, 0.6384, 0.4833]], "relaxed_in": "r²SCAN", "starting_structure": "a calculated one from the Materials Project"}, "values": {"sites": {"Nb1": {"Vzz_1e21_V_per_m2": -10.5, "asymmetry": 0.41, "Vzz_axis": "towards a neighbouring O", "isotope": "93Nb", "quadrupole_coupling_size_MHz": 81.3, "highest_NQR_line_MHz": 13.4}, "Nb2": {"Vzz_1e21_V_per_m2": -3.93, "asymmetry": 0.63, "Vzz_axis": "towards a neighbouring O", "isotope": "93Nb", "quadrupole_coupling_size_MHz": 30.4, "highest_NQR_line_MHz": 4.91}, "Nb3": {"Vzz_1e21_V_per_m2": -9.07, "asymmetry": 0.34, "Vzz_axis": "towards a neighbouring O", "isotope": "93Nb", "quadrupole_coupling_size_MHz": 70.2, "highest_NQR_line_MHz": 11.6}, "Nb4": {"Vzz_1e21_V_per_m2": -5.55, "asymmetry": 0.77, "Vzz_axis": "towards a neighbouring O", "isotope": "93Nb", "quadrupole_coupling_size_MHz": 42.9, "highest_NQR_line_MHz": 6.8}, "Nb5": {"Vzz_1e21_V_per_m2": -14.6, "asymmetry": 0.41, "Vzz_axis": "along a (towards a neighbouring O)", "isotope": "93Nb", "quadrupole_coupling_size_MHz": 113, "highest_NQR_line_MHz": 18.6}, "Nb6": {"Vzz_1e21_V_per_m2": 14.7, "asymmetry": 0.66, "Vzz_axis": "at 63° to its shortest bond (to O)", "isotope": "93Nb", "quadrupole_coupling_size_MHz": 113, "highest_NQR_line_MHz": 18.2}, "Nb7": {"Vzz_1e21_V_per_m2": 5.4, "asymmetry": 0.56, "Vzz_axis": "at 21° to its shortest bond (to O)", "isotope": "93Nb", "quadrupole_coupling_size_MHz": 41.8, "highest_NQR_line_MHz": 6.79}, "Nb8": {"Vzz_1e21_V_per_m2": -6.48, "asymmetry": 0.27, "Vzz_axis": "towards a neighbouring O", "isotope": "93Nb", "quadrupole_coupling_size_MHz": 50.1, "highest_NQR_line_MHz": 8.3}, "Nb9": {"Vzz_1e21_V_per_m2": -5.82, "asymmetry": 0.16, "Vzz_axis": "towards a neighbouring O", "isotope": "93Nb", "quadrupole_coupling_size_MHz": 45.0, "highest_NQR_line_MHz": 7.49}, "Nb10": {"Vzz_1e21_V_per_m2": -8.54, "asymmetry": 0.48, "Vzz_axis": "towards a neighbouring O", "isotope": "93Nb", "quadrupole_coupling_size_MHz": 66.1, "highest_NQR_line_MHz": 10.8}, "O1": {"Vzz_1e21_V_per_m2": -1.29, "asymmetry": 0.38, "isotope": "17O", "quadrupole_coupling_size_MHz": 0.797, "highest_NQR_line_MHz": 0.233}, "O2": {"Vzz_1e21_V_per_m2": -1.31, "asymmetry": 0.41, "isotope": "17O", "quadrupole_coupling_size_MHz": 0.809, "highest_NQR_line_MHz": 0.235}, "O3": {"Vzz_1e21_V_per_m2": 2.0, "asymmetry": 0.2, "isotope": "17O", "quadrupole_coupling_size_MHz": 1.24, "highest_NQR_line_MHz": 0.368}, "O4": {"Vzz_1e21_V_per_m2": 3.92, "asymmetry": 0.75, "isotope": "17O", "quadrupole_coupling_size_MHz": 2.42, "highest_NQR_line_MHz": 0.669}, "O5": {"Vzz_1e21_V_per_m2": 3.87, "asymmetry": 0.74, "isotope": "17O", "quadrupole_coupling_size_MHz": 2.39, "highest_NQR_line_MHz": 0.661}, "O6": {"Vzz_1e21_V_per_m2": -2.16, "asymmetry": 0.07, "isotope": "17O", "quadrupole_coupling_size_MHz": 1.34, "highest_NQR_line_MHz": 0.401}, "O7": {"Vzz_1e21_V_per_m2": 3.79, "asymmetry": 0.98, "isotope": "17O", "quadrupole_coupling_size_MHz": 2.35, "highest_NQR_line_MHz": 0.623}, "O8": {"Vzz_1e21_V_per_m2": 1.57, "asymmetry": 0.85, "isotope": "17O", "quadrupole_coupling_size_MHz": 0.972, "highest_NQR_line_MHz": 0.263}, "O9": {"Vzz_1e21_V_per_m2": 0.64, "asymmetry": 0.41, "isotope": "17O", "quadrupole_coupling_size_MHz": 0.395, "highest_NQR_line_MHz": 0.115}, "O10": {"Vzz_1e21_V_per_m2": 2.79, "asymmetry": 0.79, "isotope": "17O", "quadrupole_coupling_size_MHz": 1.73, "highest_NQR_line_MHz": 0.473}, "O11": {"Vzz_1e21_V_per_m2": -1.1, "asymmetry": 0.63, "isotope": "17O", "quadrupole_coupling_size_MHz": 0.678, "highest_NQR_line_MHz": 0.191}, "O12": {"Vzz_1e21_V_per_m2": -1.01, "asymmetry": 0.38, "isotope": "17O", "quadrupole_coupling_size_MHz": 0.627, "highest_NQR_line_MHz": 0.183}, "O13": {"Vzz_1e21_V_per_m2": 1.67, "asymmetry": 0.97, "isotope": "17O", "quadrupole_coupling_size_MHz": 1.03, "highest_NQR_line_MHz": 0.275}, "O14": {"Vzz_1e21_V_per_m2": 1.66, "asymmetry": 0.19, "isotope": "17O", "quadrupole_coupling_size_MHz": 1.03, "highest_NQR_line_MHz": 0.306}, "O15": {"Vzz_1e21_V_per_m2": -1.45, "asymmetry": 0.35, "isotope": "17O", "quadrupole_coupling_size_MHz": 0.896, "highest_NQR_line_MHz": 0.263}, "O16": {"Vzz_1e21_V_per_m2": 1.65, "asymmetry": 0.5, "isotope": "17O", "quadrupole_coupling_size_MHz": 1.02, "highest_NQR_line_MHz": 0.293}, "O17": {"Vzz_1e21_V_per_m2": 2.24, "asymmetry": 0.09, "isotope": "17O", "quadrupole_coupling_size_MHz": 1.39, "highest_NQR_line_MHz": 0.416}, "O18": {"Vzz_1e21_V_per_m2": -1.52, "asymmetry": 0.6, "isotope": "17O", "quadrupole_coupling_size_MHz": 0.94, "highest_NQR_line_MHz": 0.266}, "O19": {"Vzz_1e21_V_per_m2": -2.93, "asymmetry": 0.84, "isotope": "17O", "quadrupole_coupling_size_MHz": 1.81, "highest_NQR_line_MHz": 0.493}, "O20": {"Vzz_1e21_V_per_m2": 0.71, "asymmetry": 0.52, "isotope": "17O", "quadrupole_coupling_size_MHz": 0.441, "highest_NQR_line_MHz": 0.126}, "O21": {"Vzz_1e21_V_per_m2": 2.0, "asymmetry": 0.46, "isotope": "17O", "quadrupole_coupling_size_MHz": 1.24, "highest_NQR_line_MHz": 0.358}, "O22": {"Vzz_1e21_V_per_m2": 3.71, "asymmetry": 0.58, "isotope": "17O", "quadrupole_coupling_size_MHz": 2.3, "highest_NQR_line_MHz": 0.651}, "O23": {"Vzz_1e21_V_per_m2": -1.55, "asymmetry": 0.38, "isotope": "17O", "quadrupole_coupling_size_MHz": 0.957, "highest_NQR_line_MHz": 0.28}, "O24": {"Vzz_1e21_V_per_m2": -4.12, "asymmetry": 0.92, "isotope": "17O", "quadrupole_coupling_size_MHz": 2.55, "highest_NQR_line_MHz": 0.683}, "O25": {"Vzz_1e21_V_per_m2": 4.07, "asymmetry": 0.8, "isotope": "17O", "quadrupole_coupling_size_MHz": 2.52, "highest_NQR_line_MHz": 0.688}, "O26": {"Vzz_1e21_V_per_m2": 2.08, "asymmetry": 0.45, "isotope": "17O", "quadrupole_coupling_size_MHz": 1.29, "highest_NQR_line_MHz": 0.372}}}, "ground_state": {"method": "r²SCAN", "program": "dft", "energy_above_hull_meV_per_atom": 10, "magnetic_order": "none"}, "notes_on_the_results": {"notes": ["By Löwdin's projections, Nb1's d orbitals hold 2.99 electrons, and dxy + dx²−y² − (dxz + dyz)/2 − dz² is −0.02, with z along the axis of Vzz; Nb5's d orbitals hold 2.92 electrons, and dxy + dx²−y² − (dxz + dyz)/2 − dz² is −0.11, with z along the axis of Vzz; Nb6's d orbitals hold 3.06 electrons, and dxy + dx²−y² − (dxz + dyz)/2 − dz² is +0.13, with z along the axis of Vzz. These counts move charge from anions to cations, so they compare only between sites with like neighbours, and to about 0.03 electron. A positive imbalance makes Vzz more positive, but uneven p orbitals, which aren't counted, often outweigh it.", "Where the asymmetry is near 1, Vzz's sign and axis say little.", "The remaining notes are on the crystal's structure and ground state.", "The crystal lies 10 meV per atom above another structure of this formula, a measured one (COD 1528678) in space group C2/c."]}, "run_times": {"this_property": ["r²SCAN single point with electric field gradients (70 atoms, 45 k-points): 62 s on 16 vCPUs (AMD EPYC).", "r²SCAN single point (70 atoms, 45 k-points): 1.9 min on 16 vCPUs (AMD EPYC).", "Together these used 47 vCPU-minutes."]}}